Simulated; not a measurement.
{"material": "amorphous SiO₂/largely crystalline HfO₂ with an oxide layer of 75% W and 25% Lu", "family": "dipole layers between amorphous silica and largely crystalline hafnia", "design": {"dopant": "Lu", "codopant": "W", "share": 75}, "added_cations_1e14_per_cm2": {"Lu": 1.81, "W": 5.44}, "method": "Learned potentials made this structure. NEP89 quenched the two films, and PET-MAD relaxed them, and then, with every mass set to 25 u, melted the middle of the stack at 5000 K, held it at 3200 K for 4.5 ps, cooled it to 1400 K in 9 ps and then to 100 K, and relaxed it. r²SCAN at 500 eV (PAW, Γ point, dipole correction) then relaxed it for up to 12 steps, towards 0.12 eV/Å. Atoms tagged 0 stayed where the potentials put them, and those tagged 2 moved as one body. The undoped stacks' and crystalline oxides' values were calculated beforehand in the DFT code, with the same PAW files. A threshold shift is the vacuum step of a blank, which is the same stack with a layer of HfO₂, less this stack's.", "check_against_measurements": "This method missed its check: for six elements, differences between mean shifts were 0.32 V off, where 0.25 was allowed and predicting no change gives 0.44. That supports a large change's direction, and not its size. The other quantities are unchecked. No measured shift was compared for Lu. No measured shift was compared for W.", "limits": "There is no silicon channel, gate metal or fixed charge, and the layer was put at the interface by hand. The potentials have no explicit long-range electrostatics. PET-MAD's energies favour large dipoles more than r²SCAN's do, so it probably exaggerates differences between layers. The slab's free faces can set its gap. The melt's height is fixed by an assumed volume for each oxide, which the added thickness mostly repeats.", "note": "This is one small glass. Its step scatters from glass to glass by 0.6 to 1.2 V, depending on the layer, so only the mean of many is a prediction. A state's shares are as the DFT code divides it among the atoms, and another division would give other shares.", "zero_of_the_shifts": "The blank only adds HfO₂ to HfO₂, which should shift nothing, yet its vacuum step lies 0.26 ± 0.05 V from that of the stack with no layer, for an unknown cause. So the zero of these shifts is unsure by about that much, and those from the blank were mostly more negative than the measured ones. This layer's mean shift is negative from the blank and positive from the stack with no layer, so the calculation doesn't show which way it moves a threshold.", "threshold_shift_of_all_cells_V": {"mean": -0.038, "standard_error": 0.074, "cells": 126, "mean_from_the_stack_with_no_layer": 0.243}, "r2SCAN": {"vacuum_step_hafnia_less_silica_eV": -1.458, "slab_gap_eV": 2.815, "highest_filled_state_shares": {"O": 0.96, "Si": 0.0, "Hf": 0.04, "W": 0.0, "Lu": 0.0}, "lowest_empty_state_shares": {"O": 0.39, "Si": 0.0, "Hf": 0.04, "W": 0.57, "Lu": 0.0}, "threshold_shift_V": 0.182, "largest_force_left_eV_per_angstrom": 0.093, "dopants": {"Lu": {"effective_coordination_number": 4.4, "oxygen_bond_angstrom": 2.16, "share_of_its_oxygens_on_Si": 0.22, "share_of_its_oxygens_on_Hf": 0.11}, "W": {"effective_coordination_number": 4.66, "oxygen_bond_angstrom": 1.848, "share_of_its_oxygens_on_Si": 0.14, "share_of_its_oxygens_on_Hf": 0.57}}, "Si_O_Si_bridges": 44, "oxygens_on_one_Si": 8, "O_O_bonds": 0}, "structure_from_the_learned_potentials": {"cell_angstrom": [10.5, 10.5, 30.0], "elements": "O O O O O O Si O Si Si Si O O O O O Si Si Si O O O O O O Si Si Si O O O Si O O O O Si O O O O Si O O O O Si Si O O Si Si O O Si O O O O O Si Si Si Si O O O Si O O O Si O O Hf O O Hf Hf Hf O O O Hf O O O O Hf O O O Hf O O Hf O O O O Hf O Hf O O Hf O O O O O O Hf Hf Hf O Hf Hf O O O Hf Hf O Hf O O O Hf O Hf O O O O O O O O Hf Hf O O Hf W O O O O O W O O O O Lu W O O O O O W O O O O O W O Lu O W", "tags": "01000110010010111010110110011101111010000110111101110000110000011010101022221112112112212212212122211122122221112211111112221112121121212122221111111111111111111111111111111", "positions_angstrom": [[2.609, 7.785, 8.109], [4.993, 0.251, 13.962], [5.663, 5.964, 8.326], [4.306, 8.141, 6.16], [8.296, 1.01, 5.997], [7.633, 7.889, 11.839], [8.75, 2.289, 10.878], [8.242, 5.737, 7.321], [5.286, 4.387, 8.26], [0.832, 6.122, 11.068], [10.488, 8.053, 6.274], [6.395, 3.799, 7.25], [5.269, 2.448, 12.167], [2.153, 3.563, 5.541], [5.267, 3.77, 9.759], [1.125, 9.839, 9.387], [0.05, 7.466, 16.018], [8.825, 5.439, 5.834], [1.275, 8.275, 8.913], [3.838, 4.085, 7.598], [5.467, 10.13, 19.238], [6.232, 5.136, 14.166], [0.274, 1.742, 5.83], [7.226, 2.177, 10.373], [7.363, 10.416, 12.572], [6.728, 1.001, 6.327], [0.624, 3.317, 6.075], [4.102, 9.642, 12.948], [7.807, 6.714, 9.601], [1.152, 2.041, 9.475], [6.477, 1.127, 7.955], [5.809, 0.15, 9.089], [3.392, 6.146, 14.456], [5.219, 8.923, 12.034], [9.754, 6.276, 11.388], [6.797, 8.0, 7.345], [0.495, 3.535, 9.268], [1.538, 8.068, 5.757], [9.853, 0.628, 8.025], [2.889, 5.972, 6.085], [6.051, 10.086, 5.904], [2.291, 7.065, 13.737], [4.89, 1.14, 9.972], [4.785, 4.361, 5.181], [3.341, 0.458, 12.301], [1.13, 4.778, 10.145], [4.255, 1.566, 13.131], [0.217, 0.692, 9.404], [9.567, 6.902, 5.537], [9.623, 0.913, 10.622], [6.79, 9.274, 11.629], [8.169, 6.52, 11.159], [9.976, 4.324, 5.505], [4.895, 9.647, 8.225], [7.15, 6.618, 8.138], [6.222, 2.207, 5.344], [1.03, 7.32, 14.757], [1.273, 7.434, 10.261], [7.487, 4.775, 5.072], [0.604, 3.731, 7.629], [3.409, 4.463, 6.064], [5.507, 8.925, 6.907], [6.265, 3.812, 5.63], [5.649, 2.433, 10.58], [3.016, 8.53, 13.435], [0.049, 7.833, 7.926], [9.481, 3.405, 9.91], [2.859, 7.511, 6.525], [0.199, 9.025, 16.583], [9.984, 9.557, 5.926], [1.696, 6.259, 12.446], [9.77, 0.587, 6.418], [8.853, 3.649, 22.914], [1.86, 8.9, 22.921], [7.104, 10.314, 23.4], [3.604, 1.254, 24.929], [8.895, 2.225, 18.989], [1.878, 8.727, 20.739], [3.614, 0.724, 19.193], [5.355, 2.401, 24.502], [3.563, 1.156, 17.339], [9.223, 1.544, 15.967], [3.609, 8.945, 24.88], [0.172, 0.9, 19.743], [0.132, 4.944, 21.208], [1.857, 6.178, 23.112], [7.106, 6.505, 24.924], [0.143, 10.033, 21.309], [7.105, 5.064, 23.398], [1.856, 3.65, 22.917], [1.788, 10.087, 19.309], [5.359, 3.647, 22.916], [3.605, 10.313, 23.403], [2.251, 5.161, 19.468], [8.855, 8.898, 22.918], [4.98, 5.87, 15.578], [0.107, 6.504, 24.926], [5.354, 0.927, 23.114], [7.106, 1.255, 24.924], [7.047, 10.114, 21.264], [6.908, 6.131, 19.164], [0.196, 6.452, 17.234], [8.855, 2.402, 24.499], [3.607, 3.696, 24.874], [0.193, 3.9, 18.761], [1.858, 7.649, 24.504], [1.856, 0.928, 23.113], [0.105, 1.256, 24.927], [3.608, 6.503, 24.925], [2.143, 2.026, 19.795], [8.825, 5.492, 19.354], [2.023, 7.522, 18.964], [0.106, 10.315, 23.402], [3.606, 5.064, 23.398], [8.786, 8.792, 20.819], [8.944, 7.367, 15.527], [5.476, 3.664, 20.823], [0.328, 6.064, 19.188], [4.958, 5.267, 19.6], [3.604, 4.229, 21.409], [7.117, 4.902, 21.187], [5.356, 7.65, 24.5], [1.856, 2.401, 24.502], [0.105, 8.946, 24.877], [5.333, 8.764, 20.723], [3.61, 10.032, 21.201], [5.054, 2.037, 19.796], [8.856, 0.925, 23.112], [1.752, 3.652, 20.828], [5.354, 8.898, 22.915], [7.071, 0.963, 19.602], [7.133, 7.599, 20.67], [5.356, 6.176, 23.11], [7.287, 2.376, 20.976], [7.103, 8.947, 24.874], [1.537, 0.84, 15.178], [7.106, 3.698, 24.876], [3.721, 6.203, 17.244], [0.103, 3.697, 24.873], [0.106, 5.065, 23.399], [8.856, 7.65, 24.503], [8.857, 6.177, 23.112], [3.612, 7.491, 20.841], [8.89, 3.693, 20.627], [7.652, 4.183, 13.483], [3.566, 2.582, 14.106], [6.773, 9.758, 10.054], [9.629, 10.191, 14.347], [10.44, 7.652, 20.423], [6.67, 5.926, 16.994], [10.056, 2.932, 17.337], [7.781, 7.873, 18.14], [10.465, 2.382, 21.073], [6.658, 1.668, 17.35], [0.871, 3.437, 16.257], [2.851, 2.488, 15.999], [6.689, 3.362, 16.929], [8.978, 4.891, 14.243], [0.381, 1.205, 17.649], [5.176, 7.587, 18.928], [5.818, 7.718, 15.457], [7.108, 2.812, 14.816], [0.024, 0.199, 15.764], [8.552, 3.853, 16.78], [7.495, 5.189, 11.856], [6.712, 3.917, 18.648], [8.561, 2.741, 12.459], [8.846, 10.26, 19.45], [7.407, 7.877, 16.386], [7.475, 9.626, 16.067], [7.526, 0.653, 14.463], [4.994, 3.834, 16.362], [3.612, 6.51, 19.005]]}, "structure_after_r2SCAN": {"cell_angstrom": [10.5, 10.5, 30.0], "elements": "O O O O O O Si O Si Si Si O O O O O Si Si Si O O O O O O Si Si Si O O O Si O O O O Si O O O O Si O O O O Si Si O O Si Si O O Si O O O O O Si Si Si Si O O O Si O O O Si O O Hf O O Hf Hf Hf O O O Hf O O O O Hf O O O Hf O O Hf O O O O Hf O Hf O O Hf O O O O O O Hf Hf Hf O Hf Hf O O O Hf Hf O Hf O O O Hf O Hf O O O O O O O O Hf Hf O O Hf W O O O O O W O O O O Lu W O O O O O W O O O O O W O Lu O W", "tags": "01000110010010111010110110011101111010000110111101110000110000011010101022221112112112212212212122211122122221112211111112221112121121212122221111111111111111111111111111111", "positions_angstrom": [[2.609, 7.785, 8.109], [5.086, 0.261, 13.848], [5.663, 5.964, 8.326], [4.306, 8.141, 6.16], [8.296, 1.01, 5.997], [7.705, 7.842, 11.819], [8.825, 2.248, 10.857], [8.242, 5.737, 7.321], [5.286, 4.387, 8.26], [0.894, 6.108, 11.002], [10.488, 8.053, 6.274], [6.395, 3.799, 7.25], [5.443, 2.456, 12.132], [2.153, 3.563, 5.541], [5.308, 3.748, 9.745], [1.176, 9.85, 9.334], [0.136, 7.552, 15.801], [8.825, 5.439, 5.834], [1.28, 8.283, 8.896], [3.838, 4.085, 7.598], [5.582, 10.204, 18.953], [6.313, 5.197, 13.997], [0.274, 1.742, 5.83], [7.325, 2.172, 10.291], [7.459, 10.393, 12.431], [6.728, 1.001, 6.327], [0.624, 3.317, 6.075], [4.2, 9.666, 12.827], [7.858, 6.754, 9.562], [1.212, 2.029, 9.436], [6.477, 1.127, 7.955], [5.853, 0.118, 9.074], [3.501, 6.178, 14.282], [5.305, 8.914, 11.929], [9.818, 6.231, 11.333], [6.797, 8.0, 7.345], [0.554, 3.523, 9.254], [1.538, 8.068, 5.757], [9.853, 0.628, 8.025], [2.889, 5.972, 6.085], [6.051, 10.086, 5.904], [2.393, 7.092, 13.577], [4.982, 1.107, 9.997], [4.785, 4.361, 5.181], [3.448, 0.486, 12.178], [1.212, 4.78, 10.08], [4.363, 1.572, 13.024], [0.265, 0.691, 9.37], [9.567, 6.902, 5.537], [9.706, 0.888, 10.617], [6.878, 9.228, 11.536], [8.248, 6.504, 11.094], [9.976, 4.324, 5.505], [4.895, 9.647, 8.225], [7.15, 6.618, 8.138], [6.222, 2.207, 5.344], [1.13, 7.382, 14.566], [1.274, 7.464, 10.249], [7.487, 4.775, 5.072], [0.604, 3.731, 7.629], [3.409, 4.463, 6.064], [5.507, 8.925, 6.907], [6.265, 3.812, 5.63], [5.757, 2.418, 10.534], [3.099, 8.559, 13.276], [0.049, 7.833, 7.926], [9.569, 3.392, 9.945], [2.859, 7.511, 6.525], [0.298, 9.111, 16.355], [9.984, 9.557, 5.926], [1.8, 6.219, 12.34], [9.77, 0.587, 6.418], [8.955, 3.718, 22.62], [1.962, 8.969, 22.627], [7.206, 10.383, 23.105], [3.706, 1.323, 24.634], [9.001, 2.311, 18.705], [1.958, 8.82, 20.455], [3.725, 0.789, 18.919], [5.457, 2.47, 24.208], [3.687, 1.248, 17.076], [9.318, 1.624, 15.747], [3.711, 9.014, 24.585], [0.28, 0.988, 19.455], [0.237, 5.018, 20.922], [1.959, 6.247, 22.817], [7.208, 6.574, 24.629], [0.247, 10.114, 21.013], [7.207, 5.133, 23.104], [1.958, 3.72, 22.622], [1.89, 10.164, 19.02], [5.46, 3.716, 22.621], [3.707, 10.382, 23.108], [2.358, 5.242, 19.191], [8.957, 8.967, 22.623], [5.087, 5.987, 15.402], [0.209, 6.574, 24.631], [5.456, 0.996, 22.819], [7.208, 1.324, 24.63], [7.151, 10.193, 20.975], [7.021, 6.199, 18.919], [0.272, 6.522, 16.998], [8.956, 2.471, 24.205], [3.709, 3.765, 24.579], [0.329, 3.962, 18.492], [1.96, 7.718, 24.209], [1.958, 0.997, 22.819], [0.207, 1.325, 24.632], [3.709, 6.572, 24.63], [2.262, 2.092, 19.53], [8.932, 5.549, 19.094], [2.106, 7.604, 18.71], [0.208, 10.384, 23.108], [3.708, 5.133, 23.103], [8.887, 8.873, 20.52], [9.044, 7.46, 15.276], [5.571, 3.741, 20.528], [0.424, 6.133, 18.942], [5.053, 5.345, 19.312], [3.705, 4.301, 21.117], [7.21, 4.984, 20.905], [5.458, 7.719, 24.205], [1.958, 2.47, 24.207], [0.207, 9.015, 24.583], [5.454, 8.856, 20.443], [3.713, 10.107, 20.905], [5.156, 2.1, 19.537], [8.958, 0.994, 22.817], [1.858, 3.725, 20.533], [5.456, 8.968, 22.62], [7.171, 1.048, 19.326], [7.237, 7.679, 20.411], [5.458, 6.245, 22.815], [7.386, 2.457, 20.699], [7.205, 9.016, 24.58], [1.669, 0.915, 14.96], [7.208, 3.767, 24.581], [3.8, 6.341, 17.014], [0.205, 3.766, 24.578], [0.207, 5.134, 23.104], [8.958, 7.719, 24.208], [8.958, 6.246, 22.817], [3.713, 7.569, 20.577], [8.985, 3.763, 20.354], [7.698, 4.212, 13.331], [3.661, 2.629, 13.941], [6.861, 9.696, 9.958], [9.786, 10.322, 14.09], [10.533, 7.729, 20.161], [6.771, 6.052, 16.786], [10.124, 3.039, 17.064], [7.94, 7.953, 17.912], [10.569, 2.459, 20.788], [6.704, 1.714, 17.153], [0.911, 3.557, 15.957], [2.923, 2.623, 15.816], [6.761, 3.396, 16.7], [9.045, 4.92, 14.048], [0.517, 1.324, 17.377], [5.288, 7.676, 18.672], [5.936, 7.817, 15.224], [7.13, 2.878, 14.702], [0.151, 0.285, 15.539], [8.618, 3.967, 16.56], [7.558, 5.126, 11.677], [6.82, 3.99, 18.414], [8.59, 2.655, 12.446], [8.953, 10.348, 19.162], [7.524, 7.972, 16.166], [7.613, 9.72, 15.854], [7.671, 0.751, 14.256], [5.067, 3.938, 16.199], [3.711, 6.621, 18.784]]}, "run_times": ["melt and quench of 2 cells with the learned potential PET-MAD, 64 runs (173 atoms): 2,756 to 6,761 s each on 4 vCPUs (AMD EPYC, Intel Xeon).", "r²SCAN relaxation, 127 runs (173 atoms): 136 to 1,190 s each on 16 vCPUs (AMD EPYC, Intel Xeon).", "HSE06 single point, 4 runs (173 atoms): 491 to 932 s each on 16 vCPUs (AMD EPYC, Intel Xeon)."]}